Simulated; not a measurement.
{"formula": "RbO3", "space_group": "P2_1/c", "property": "altermagnetism and spin splitting", "method": {"name": "r²SCAN", "program": "dft", "known_error": "Its classing of a given order agreed with a second analysis for all 137 antiferromagnets in our tests, so it is as sure as the calculated order and structure."}, "notes": ["These values belong to the calculated collinear order, which may well not be the real one, and another order would have others.", "The remaining notes are on the crystal's structure and ground state.", "r²SCAN can choose the wrong magnetic order, or give one to a crystal that really has none."], "caution": "Some of these results are doubtful; see the notes after them.", "values": {"is_altermagnet": false, "largest_spin_moment_within_a_sphere_μB": 0.29, "best_other_order_less_best_altermagnet_meV_per_magnetic_atom": -0.1}, "structure": {"cell": {"a": 6.426, "b": 5.964, "c": 8.756, "beta": 122.49}, "sites": [["Rb", "4e", 0.2267, 0.2443, 0.0851], ["O", "4e", 0.0955, 0.5627, 0.7901], ["O", "4e", 0.2828, 0.7057, 0.8885], ["O", "4e", 0.3201, 0.7493, 0.5525]], "relaxed_in": "r²SCAN", "starting_structure": "a calculated one from the Materials Project"}, "ground_state": {"method": "r²SCAN", "program": "dft", "energy_above_hull_meV_per_atom": 42, "magnetic_order": "antiferromagnetic"}, "notes_on_the_results": {"notes": ["In the calculated order, spins are parallel out to 2.25 Å, and opposed in all of the O1–O2 pairs at 2.97 Å and in none of the O2–O3 pairs at 3.09 Å. An element's sites are numbered as they come in the structure. The real crystal's pattern can be another.", "It isn't an altermagnet, since an inversion takes one spin's atoms to the other's, which makes the two spins' bands the same at every k-point. Of the orders that were searched, the best altermagnet lies within 0.5 meV per O of it, which is too close to rank. That compares the best order of each sort on the structure and k-points of the search's rougher runs, and so leaves out what each gains by relaxing.", "The remaining notes are on the crystal's structure and ground state.", "Where a spin is spread over several atoms, as here, the gap in r²SCAN was typically about half of HSE06's in our tests."]}}